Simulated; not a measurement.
{"material": "amorphous Al₂₅Pb₁₆Si₇Te₅₂ oxide", "family": "optical oxide films and glasses", "design": {"base": "Te", "second": "Al", "second_percent": 25, "third": "Si", "third_percent": 7, "fourth": "Pb", "fourth_percent": 16}, "nominal_atomic_percent": {"Al": 9.21, "O": 63.17, "Pb": 5.89, "Si": 2.58, "Te": 19.15}, "method": "One cell of this glass, which learned potentials quenched from the melt and DFT then relaxed. One cell's values scatter about the glass's. Springs kept the hot anions from pairing. So fast a quench leaves more disorder than a real glass has, and the composition may really crystallise or unmix. VASP then calculated the cells in r²SCAN+rVV10 at one k-point, without spin. A cell counts as relaxed if no force is over 0.15 eV/Å. A learned potential proposes how the ions follow a strain or a field, and directions in which it slides are pinned. That can leave one cell's modulus a fifth too high. The moduli are Voigt's averages, an upper bound. Neighbours are counted within 1.32 times the cation's usual distance to its three nearest anions, and their means are over the cations. The mean bond length averages each kind of bond's median. The formation energy is from the elements' crystals and molecules, whose runs had their own cutoff and k-meshes, with no correction. The electrons' responses are plain r²SCAN's. The spectrum is of independent electrons on a finer mesh, with the empty bands raised by HSE06's shift. Tauc's line is fitted where α is 30,000 to 200,000 per cm, and no gap is given where it ends well below the cells' lowest transitions. The index is at 633 nm, from ε∞ in a finite field, with that spectrum's dispersion.", "check_against_measurements": {"summary": "Against measurements on dense films and bulk glasses of oxides and oxynitrides, this method's mean error, and its root-mean-square error in a change, were: density 1% low and 5% (45 cases); Young's modulus 18% low and 21% (29 cases); index 1% high and 3% (34 cases); dielectric constant κ 3% low and 37% (76 cases); Tauc gap 13% low and 23% (31 cases, and 1 with no value). Over amorphous materials of all sorts, they were 1% high and 2% for 50 bond lengths, and 1% high and 13% for 53 coordination numbers. No formation energy or thermal conductivity was compared.", "properties": {"density": {"bar": "met", "least_change_taken_as_resolved": "12%"}, "Young's modulus": {"bar": "missed, with an error in a change of 21% (23% among films), against a bar of 11% and 64% for predicting no change", "least_change_taken_as_resolved": "26%"}, "refractive index": {"bar": "missed, with an error in a change of 4.1% among films, against a bar of 3.5% and 19% for predicting no change", "least_change_taken_as_resolved": "7%"}, "dielectric constant κ": {"bar": "missed, with an error in a change of 37% (45% among films), against a bar of 15% and 90% for predicting no change", "least_change_taken_as_resolved": "57%"}, "Tauc gap": {"bar": "missed, with an error in a change of 23%, against a bar of 9% and 39% for predicting no change", "least_change_taken_as_resolved": "26%"}, "mean bond length": {"bar": "missed, with an error in a change of 2.7% among films, against a bar of 2% and 22% for predicting no change", "least_change_taken_as_resolved": "4%"}, "mean coordination number": {"bar": "missed, with an error in a change of 13% (15% among films), against a bar of 10% and 69% for predicting no change", "least_change_taken_as_resolved": "17%"}}}, "atoms_in_the_cell": {"Al": 10, "O": 65, "Pb": 6, "Si": 2, "Te": 20}, "density_g_per_cm3": 5.486, "youngs_modulus_gpa": 53.187, "mean_coordination": 4.5, "mean_bond_length_angstrom": 2.012, "formation_energy_ev_per_atom": -1.764, "bulk_modulus_gpa": 36.47, "shear_modulus_gpa": 21.157, "failures": [], "structure_from_the_learned_potential": {"cubic_cell_side_angstrom": 11.508, "positions_angstrom": {"Al": [[1.07, 5.133, 7.328], [3.621, 2.049, 6.572], [10.335, 9.869, 5.489], [1.654, 10.835, 10.498], [8.767, 2.307, 5.464], [7.902, 11.114, 3.846], [10.434, 0.409, 3.66], [3.568, 1.381, 9.383], [6.504, 4.399, 6.152], [2.557, 2.915, 0.963]], "O": [[7.59, 4.0, 11.132], [0.178, 10.814, 4.559], [9.838, 3.717, 4.849], [1.096, 7.723, 10.025], [6.886, 9.505, 4.008], [2.815, 4.577, 1.495], [4.826, 2.982, 9.564], [6.961, 10.981, 8.326], [10.263, 8.106, 5.429], [0.995, 2.616, 1.596], [7.076, 4.121, 7.871], [6.375, 0.368, 4.445], [7.605, 1.416, 6.783], [0.485, 3.727, 6.422], [1.553, 8.12, 1.42], [5.069, 5.131, 5.465], [10.501, 8.649, 0.203], [4.037, 0.845, 5.219], [1.272, 4.725, 9.018], [8.338, 8.864, 1.669], [8.585, 9.245, 9.737], [5.008, 6.98, 9.925], [9.976, 2.956, 2.126], [4.545, 0.99, 7.92], [4.45, 0.521, 10.693], [4.982, 4.931, 0.218], [11.416, 10.077, 7.007], [3.111, 5.637, 3.941], [10.08, 6.368, 10.169], [7.526, 11.4, 2.112], [1.855, 1.19, 6.441], [7.04, 7.035, 3.522], [2.125, 0.382, 9.213], [0.127, 5.977, 4.611], [0.053, 10.362, 10.046], [10.015, 1.518, 6.655], [6.836, 10.563, 11.306], [10.257, 5.872, 1.479], [2.53, 10.235, 5.736], [6.872, 7.826, 8.045], [2.905, 9.565, 10.885], [4.14, 7.131, 1.97], [6.848, 6.784, 0.922], [10.612, 3.747, 10.981], [2.007, 0.189, 0.527], [7.357, 3.348, 5.007], [4.168, 10.121, 3.564], [8.885, 1.12, 4.188], [2.576, 2.883, 10.68], [3.842, 1.84, 1.588], [5.466, 7.866, 5.766], [7.569, 5.912, 5.988], [4.002, 8.7, 7.931], [7.014, 2.89, 2.067], [2.793, 2.823, 8.124], [8.858, 10.423, 6.39], [0.153, 1.712, 4.335], [2.651, 5.526, 6.636], [1.331, 7.931, 6.001], [5.299, 2.94, 6.699], [3.134, 3.301, 5.286], [8.462, 1.322, 11.489], [9.498, 10.283, 3.906], [10.646, 0.352, 1.921], [11.245, 6.294, 7.21]], "Pb": [[8.572, 4.537, 2.81], [0.437, 1.902, 8.121], [10.596, 8.029, 2.296], [2.693, 8.115, 3.582], [5.52, 2.422, 3.881], [8.724, 5.8, 8.174]], "Si": [[3.483, 4.882, 5.38], [11.415, 7.056, 5.781]], "Te": [[0.184, 3.774, 4.517], [7.323, 7.741, 5.382], [6.746, 9.57, 9.544], [6.87, 2.397, 0.276], [10.877, 2.001, 0.817], [8.561, 10.849, 0.658], [6.381, 5.861, 10.846], [5.033, 10.672, 5.141], [6.594, 8.444, 2.237], [3.865, 0.046, 0.888], [1.766, 0.43, 4.705], [4.352, 5.301, 2.291], [10.737, 8.598, 9.896], [8.87, 0.256, 7.689], [3.134, 4.231, 9.419], [6.183, 2.245, 8.259], [5.04, 7.195, 7.772], [11.204, 5.457, 11.39], [1.665, 9.414, 7.221], [2.494, 7.771, 11.336]]}}, "structure_relaxed_by_dft": {"cubic_cell_side_angstrom": 11.603, "positions_angstrom": {"Al": [[1.076, 5.177, 7.364], [3.661, 2.045, 6.617], [10.416, 9.945, 5.541], [1.631, 10.956, 10.565], [8.817, 2.302, 5.529], [7.974, 11.175, 3.896], [10.518, 0.425, 3.737], [3.609, 1.38, 9.427], [6.541, 4.422, 6.18], [2.579, 3.018, 0.955]], "O": [[7.643, 3.941, 11.164], [0.167, 10.93, 4.643], [9.901, 3.716, 4.94], [1.098, 7.757, 10.167], [6.981, 9.553, 4.059], [2.868, 4.667, 1.492], [4.854, 3.003, 9.615], [7.048, 10.99, 8.39], [10.355, 8.178, 5.457], [1.038, 2.671, 1.624], [7.1, 4.169, 7.908], [6.436, 0.33, 4.498], [7.643, 1.404, 6.849], [0.483, 3.764, 6.465], [1.624, 8.258, 1.42], [5.093, 5.142, 5.5], [10.56, 8.689, 0.175], [4.094, 0.837, 5.273], [1.286, 4.722, 9.044], [8.416, 8.973, 1.729], [8.728, 9.256, 9.72], [5.082, 6.925, 9.96], [10.143, 3.025, 2.237], [4.597, 1.001, 7.972], [4.449, 0.556, 10.787], [5.137, 5.011, 0.333], [11.521, 10.111, 7.052], [3.116, 5.639, 3.977], [10.123, 6.381, 10.238], [7.589, 11.474, 2.153], [1.888, 1.194, 6.498], [7.07, 7.096, 3.503], [2.127, 0.427, 9.301], [0.05, 5.987, 4.645], [0.036, 10.434, 10.132], [10.049, 1.547, 6.745], [7.012, 10.655, 11.339], [10.226, 5.965, 1.473], [2.525, 10.327, 5.793], [6.933, 7.828, 8.11], [2.877, 9.684, 10.927], [4.229, 7.175, 2.058], [6.895, 7.072, 0.79], [10.692, 3.793, 11.174], [1.986, 0.217, 0.501], [7.404, 3.34, 5.062], [4.235, 10.218, 3.623], [8.95, 1.108, 4.254], [2.586, 2.981, 10.769], [3.838, 1.896, 1.552], [5.535, 7.902, 5.802], [7.597, 5.933, 5.976], [4.033, 8.667, 7.988], [7.101, 2.938, 2.083], [2.83, 2.814, 8.195], [8.956, 10.547, 6.433], [0.154, 1.72, 4.437], [2.664, 5.535, 6.669], [1.329, 7.987, 5.957], [5.334, 2.956, 6.753], [3.167, 3.295, 5.34], [8.548, 1.334, 0.084], [9.597, 10.379, 3.947], [10.771, 0.428, 2.006], [11.377, 6.366, 7.247]], "Pb": [[8.659, 4.565, 2.882], [0.448, 1.921, 8.174], [10.633, 8.12, 2.299], [2.754, 8.212, 3.57], [5.605, 2.406, 3.9], [8.742, 5.879, 8.21]], "Si": [[3.502, 4.886, 5.415], [11.496, 7.104, 5.797]], "Te": [[0.137, 3.8, 4.579], [7.365, 7.766, 5.374], [6.893, 9.597, 9.625], [6.933, 2.403, 0.304], [11.003, 2.057, 0.905], [8.65, 10.986, 0.705], [6.449, 5.934, 10.957], [5.071, 10.775, 5.202], [6.665, 8.546, 2.253], [3.829, 0.11, 0.874], [1.745, 0.443, 4.773], [4.378, 5.344, 2.363], [10.838, 8.673, 9.976], [8.911, 0.264, 7.746], [3.129, 4.246, 9.452], [6.21, 2.294, 8.315], [5.108, 7.199, 7.82], [11.216, 5.536, 11.513], [1.659, 9.426, 7.214], [2.523, 7.898, 11.416]]}}, "run_times": ["melt and quench on the learned potential PET-MAD-S 1.6 (with VASP's single points, to correct its pressure), 6 runs (98 to 103 atoms): 4,044 to 4,830 s each on 4 vCPUs (Intel Xeon).", "r²SCAN+rVV10 relaxation in VASP, 6 runs (98 to 103 atoms): 475 to 1,929 s each on 16 vCPUs (AMD EPYC, Intel Xeon).", "r²SCAN response to a field in VASP, 4 runs (98 to 103 atoms): 609 to 1,631 s each on 16 vCPUs (AMD EPYC, Intel Xeon).", "r²SCAN response to a field in VASP (again, by damped steps, as the Born charges had missed their sum rule), 3 runs (100 to 103 atoms): 1,778 to 2,559 s each on 16 vCPUs (AMD EPYC, Intel Xeon).", "r²SCAN+rVV10 force constants in VASP, 4 runs (98 to 103 atoms): 415 to 801 s each on 16 vCPUs (AMD EPYC, Intel Xeon).", "r²SCAN+rVV10 elastic constants in VASP, 6 runs (98 to 103 atoms): 687 to 1,783 s each on 16 vCPUs (AMD EPYC).", "HSE06 levels in VASP, 4 runs (98 to 103 atoms): 268 to 315 s each on 16 vCPUs (AMD EPYC, Intel Xeon).", "r²SCAN optical spectrum in VASP, 4 runs (98 to 103 atoms): 657 to 753 s each on 16 vCPUs (AMD EPYC, Intel Xeon)."]}